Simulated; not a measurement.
{"formula": "Ba2Si3O8", "space_group": "P2_1", "property": "point defect", "of": {"defect": "La on Ba's site", "site": ["Ba", "2a", 0.0819, 0, 0.1107]}, "method": {"name": "r²SCAN supercell at one k-point, searched from several starting structures in PBEsol, relaxed in VASP, given its energies by single points in our DFT code, corrected for its size, and set against HSE06's band edges, with VASP's changes of energy in a larger supercell of 208 atoms", "program": "VASP 6.6.1 for the supercells' structures, with our DFT code for their energies, our DFT code for the band edges and the permittivity, and pydefect 0.10.1 for the correction", "known_error": "Twenty donors' levels were 0.15 eV from measured ones on average, but the seven deeper than 0.1 eV were 0.4 off and the worst 1.4; formation energies were 0.5 eV off for Schottky and Frenkel pairs, nearly all in halides, and a like calculation of neutral oxygen vacancies was 0.8 eV off; those tests had no larger supercell. All those tests but the oxygen vacancies' had VASP's energies for the supercells, and not our DFT code's. The cells weren't relaxed again in our DFT code, which would usually change the energies only slightly."}, "notes": ["Only the nearest neighbours are listed, so longer bonds may be left out. An element's sites are numbered in the order in which the structure lists them. HSE06 often makes so wide a gap too narrow, by a few tenths of an eV or, in the widest, by over 2 eV, so levels may lie further from one edge or both than is given, and one just inside the true gap may be missed. The edges' error also passes into the formation energies of charged states, and of those with a shallow or localised carrier.", "The remaining notes are on the crystal's structure and ground state.", "The gap in r²SCAN is typically 20 to 30% too narrow, by our tests."], "caution": "Some of these results are doubtful; see the notes after them.", "values": {"host_band_gap_eV": 6.28, "stable_charges": [1, 0], "further_charges_may_be_stable": true, "transition_levels": [{"charges": "+1/0", "above_valence_band_eV": null, "below_conduction_band_eV": null}], "formation_energy_with_fermi_level_at_valence_band_top_eV": {"+1": -3.6, "0": null}, "formation_energy_with_fermi_level_in_mid_gap_eV": -0.45, "growth_for_these_energies": {"favours_the_defect": "most", "chemical_potentials_from_elements_at_0_K_eV": {"La": -3.23, "Ba": -2.43}, "in_equilibrium_with": ["elemental Si", "solid BaSi₂O₅ from the Materials Project", "solid Ba₂La₂Si₄O₁₃ (structure by analogy)"]}, "unpaired_electrons": {"+1": 0, "0": 1}}, "structure": {"cell": {"a": 12.47, "b": 4.693, "c": 13.992, "beta": 93.49}, "sites": [["Ba", "2a", 0.0819, 0, 0.1107], ["Ba", "2a", 0.083, 0.9547, 0.6112], ["Ba", "2a", 0.356, 0.4678, 0.5308], ["Ba", "2a", 0.3568, 0.4554, 0.0329], ["Si", "2a", 0.1498, 0.0221, 0.3886], ["Si", "2a", 0.1506, 0.9311, 0.8884], ["Si", "2a", 0.2236, 0.4323, 0.7752], ["Si", "2a", 0.224, 0.5289, 0.2758], ["Si", "2a", 0.4715, 0.5256, 0.812], ["Si", "2a", 0.475, 0.5268, 0.3123], ["O", "2a", 0.0293, 0.9531, 0.4153], ["O", "2a", 0.0309, 0.0097, 0.9152], ["O", "2a", 0.1409, 0.6031, 0.8424], ["O", "2a", 0.1469, 0.356, 0.3475], ["O", "2a", 0.184, 0.8576, 0.2898], ["O", "2a", 0.1898, 0.1003, 0.7923], ["O", "2a", 0.213, 0.4494, 0.1659], ["O", "2a", 0.2135, 0.499, 0.6644], ["O", "2a", 0.2352, 0.9539, 0.9787], ["O", "2a", 0.2347, 0.9815, 0.4778], ["O", "2a", 0.3428, 0.49, 0.8272], ["O", "2a", 0.3457, 0.4971, 0.3253], ["O", "2a", 0.4649, 0.9468, 0.5886], ["O", "2a", 0.4657, 0.9443, 0.0901], ["O", "2a", 0.4962, 0.8587, 0.7855], ["O", "2a", 0.4986, 0.3592, 0.7136]], "relaxed_in": "r²SCAN", "starting_structure": "a calculated one from the Materials Project"}, "ground_state": {"method": "r²SCAN", "program": "our DFT code", "energy_above_hull_meV_per_atom": 0, "magnetic_order": "none"}, "notes_on_the_results": {"notes": ["Charges from +1 to −1 were calculated, in a supercell of 104 atoms whose images lie 9.4 Å apart. There, at one mean-value k-point, away from Γ, VASP relaxed 59 defect structures with PBEsol, and then, with r²SCAN, the best at each charge that the defect held. A relaxation stops, often at its first step in the second functional, once it is predicted to gain under 4 meV more in the first or 8 meV in the second, and that gain is counted. One that runs out of steps may have up to 50 meV left. The size correction (after Kumagai and Oba) uses a static permittivity of 6.8 to 10.0 by axis. Each of three sites of Ba had its own search through the charges. The numbers here are for the site Ba1, on which the defect costs least in r²SCAN, to within 0.05 eV, at a charge of 0. Of the four sites that Ba has, only three were calculated.", "Aligned by the mean electrostatic potential, HSE06's valence-band top lies 0.80 eV below r²SCAN's, and its conduction-band bottom 0.31 eV above r²SCAN's, whose gap is 5.17 eV with the supercell's settings. Unless it is said below, a deep level stays put while those edges move, so its depth changes by that edge's shift.", "The formation energies and levels are from single points in our DFT code with r²SCAN, at the same k-point, on the structures that VASP relaxed: the perfect cell's and the defect's at charges of +1, 0 and −1, and also as the trapped electron distorts it. The elements' energies are our DFT code's too, as the chemical potentials are. The structures, the spins, the orbitals that decide which states count, the changes in the larger supercell and the relaxation that follows a capture are VASP's. So are r²SCAN's own gap and band edges above. Any other structure's energy is VASP's, plus the two codes' difference at the nearest of those charges.", "With r²SCAN, VASP also relaxed the states that are stable or nearly so in a larger supercell, of 208 atoms whose images lie 15.6 Å apart, and corrected them likewise. That changed their energies by +0.01 eV at +1 and −0.01 eV at 0 with the electron trapped. The results include those changes, while the structures, the relaxation that follows a capture and any other state's energy are the first cell's. Counting from the valence-band top, the first cell alone gave (+1/0) at 4.29 eV. Not all of that is settled.", "It isn't known whether the defect can turn negative.", "At a charge of +1, it has 8 O at 2.48 to 2.98 Å and 1 Si at 3.11 Å, where Ba had 8 O at 2.71 to 3.13 Å and 1 Si at 3.29 Å. At a charge of 0 the defect has the localised electron. 100% of its orbital is on one La. The La's 8 bonds to O, of 2.48 to 2.98 Å, lengthen by between 0.03 and 0.23 Å.", "The following capture's numbers are only for information, and aren't settled, since the energy of one of its two charges isn't. At a charge of 0 the defect can capture a hole from the valence-band top, which frees 4.26 eV. The atoms then move, by 3.6 amu^½ Å in mass-weighted distance, and give 1.35 eV to phonons, so the emission peaks at 2.92 eV. Of that relaxation, 0.40 eV is the correction for the cell's size, mostly for the ions' polarisation beyond it. The motion and its forces are only those within the cell. By the forces that set off that motion, the phonons' mean energy is 58 meV, and so the Huang–Rhys factor is 23. That makes the band 0.66 eV wide at half its height in the cold, and 0.73 eV at 300 K. The two states' parabolas cross 1.6 eV up, which is the classical barrier to capture without light. Any error in HSE06's gap passes into these energies.", "Where La has a partly filled d or f shell, its levels are less sure, since r²SCAN misplaces such a shell. At a charge of −1 the extra electrons spread widely from each of the search's usual starting structures that settled in PBEsol, whose conduction band lies too low. So four distorted starting structures were relaxed again at a k-point where that band lies 0.83 eV higher. The lowest structure that kept those electrons localised was relaxed in r²SCAN at the usual k-point, and kept them there too.", "The levels on the other sites are only for information, and are from r²SCAN's energies in the first supercell, counted from HSE06's valence-band top. On Ba2 it costs 0.06 eV more in mid-gap, and has (+1/0) at 4.25 eV. On Ba4 it costs 0.08 eV more in mid-gap, and has (+1/0) at 4.18 eV, though that isn't settled. On Ba4 the levels aren't settled, since at a charge of −1 a run didn't finish or didn't settle. So a lower state on another site may have been missed.", "At a charge of 0 the electron settles on La, whose empty 4f levels r²SCAN puts too low, so that charge's energy and levels aren't settled.", "These numbers aren't settled, and are only for information. With the Fermi level at the valence-band top, the formation energy came out at 0.67 eV at a charge of 0. A localised carrier's energy is from an orbital of the distorted cell without it, and moves with its band edge from r²SCAN to HSE06. Counted from the valence-band top, the runs put the level (+1/0) at 4.26 eV.", "With the Fermi level at the valence-band top, the formation energy is 7.96 eV at a charge of −1. By these runs that charge is never stable, and in a larger cell the defect may not keep it.", "O₂ is taken as no richer than at 1000 K and 1 bar, and all else is at 0 K. With the Fermi level less than 3.60 eV above the valence-band top its energy is below zero, so it would form until it had pushed the Fermi level back.", "Since r²SCAN puts La's 4f levels too low, the charge of 0 may not be stable at all."]}, "run_times": {"this_property": ["Our DFT code, r²SCAN single point (52 atoms, 12 k-points): 16 s on 16 vCPUs (AMD EPYC).", "Our DFT code, r²SCAN single point, 5 runs (104 atoms, 1 k-point): from 24 s to 3.8 min (spin-polarised) on 4 vCPUs (Intel Xeon), summing to 7.5 min.", "Our DFT code, HSE06 single point with band energies (52 atoms, 6 k-points, bands at 6 k-points): 6.8 min on 32 vCPUs (AMD EPYC).", "Our DFT code, r²SCAN single point with band energies (52 atoms, 30 k-points, bands at 4 k-points): 24 s on 16 vCPUs (AMD EPYC).", "Our DFT code, r²SCAN single point with band energies (52 atoms, 30 k-points, bands at 12 k-points): 5.6 min on 4 vCPUs (Intel Xeon).", "Our DFT code, r²SCAN DFPT Γ-point phonons, permittivity and Born charges with their ground state (52 atoms, 12 k-points, further k-points of its own for the field's response): 7.2 min on 16 vCPUs (AMD EPYC).", "pydefect, finite-size charge corrections, 77 runs: 2 to 5 s each on 4 vCPUs, summing to 3.5 min.", "Its runs, timed or not, include those on the perfect crystal, and any on an element, but not those behind its hull of competing phases."]}}